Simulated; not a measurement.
{"formula": "Mn3(PO4)2", "space_group": "P2_1/c", "property": "electronic permittivity and Born charges", "method": {"name": "HSE06 perturbation theory, with the ions held, on the structure from r²SCAN+U (U = 1.7 eV on Mn), in its magnetic order", "program": "dft", "known_error": "In our tests of HSE06 on 15 magnetic insulators, beside four in which it gave no value or didn't finish, the electronic permittivity was typically 6% from the measured one, and no crystal's mean error was much over 10%, except in two compounds of Eu, whose values were 20 and 51% too high."}, "notes": ["The indices and the reflectance, at normal incidence, hold well below the gap and above the vibrations, and the polarisability is by Clausius and Mossotti's relation. A single permittivity is a mean over directions, and the single index and the reflectance follow from the mean electronic permittivity. The principal indices are listed lowest first, and the birefringence is their spread.", "Tensors have x along a and y in the plane of a and b, and a Born tensor is that of the atom at its site's listed position, with a row for each direction of the field. An element's sites are numbered in the structure's order.", "The structure's stability wasn't tested in HSE06.", "The remaining notes are on the crystal's structure and ground state.", "In our tests on oxides of divalent Mn or Ni, the gap in r²SCAN with a U was mostly too narrow, by up to 1.8 eV.", "r²SCAN+U can choose the wrong magnetic order, or give one to a crystal that really has none."], "caution": "The crystal's structure or ground state is in some doubt; see the notes after the results.", "structure": {"cell": {"a": 5.254, "b": 6.685, "c": 9.979, "beta": 116.33}, "sites": [["Mn", "2a", 0, 0, 0], ["Mn", "4e", 0.2848, 0.1574, 0.3732], ["P", "4e", 0.3438, 0.6665, 0.3067], ["O", "4e", 0.1319, 0.7089, 0.1434], ["O", "4e", 0.2371, 0.0151, 0.8626], ["O", "4e", 0.3573, 0.1281, 0.1829], ["O", "4e", 0.3679, 0.6562, 0.9108]], "relaxed_in": "r²SCAN+U (U = 1.7 eV on Mn)", "starting_structure": "a measured one from the Crystallography Open Database"}, "values": {"electronic_permittivity": 2.91, "refractive_index": 1.71, "principal_refractive_indices": [1.698, 1.699, 1.719], "birefringence": 0.021, "reflectance_below_the_gap": 0.068, "electronic_polarisability_Å3_per_formula_unit": 14.6, "electronic_permittivity_tensor": [[2.92, 0, 0.04], [0, 2.89, 0], [0.04, 0, 2.92]], "born_charges_e": [{"site": "Mn1", "mean": 2.51, "tensor": [[2.61, 0.28, 0.09], [0.05, 2.14, 0.01], [-0.07, -0.38, 2.79]]}, {"site": "Mn2", "mean": 2.38, "tensor": [[2.27, -0.19, -0.05], [-0.18, 2.6, 0.02], [0.18, -0.01, 2.27]]}, {"site": "P", "mean": 3.53, "tensor": [[3.64, 0.2, 0.25], [-0.03, 3.52, -0.15], [-0.04, 0.1, 3.42]]}, {"site": "O1", "mean": -1.74, "tensor": [[-1.72, -0.03, -0.45], [0.06, -1.39, 0.51], [-0.39, 0.39, -2.12]]}, {"site": "O2", "mean": -1.83, "tensor": [[-1.79, 0.44, 0.29], [0.47, -2.29, -0.45], [0.28, -0.3, -1.41]]}, {"site": "O3", "mean": -1.8, "tensor": [[-2.59, -0.29, -0.03], [-0.36, -1.21, -0.22], [0.09, -0.11, -1.61]]}, {"site": "O4", "mean": -1.79, "tensor": [[-1.12, -0.14, -0.06], [-0.21, -2.29, 0.46], [-0.08, 0.44, -1.95]]}]}, "ground_state": {"method": "r²SCAN+U", "program": "dft", "energy_above_hull_meV_per_atom": 0, "magnetic_order": "ferrimagnetic", "kind_of_order_is_decided_in_this_method": false}, "notes_on_the_results": {"notes": ["The remaining notes are on the crystal's structure and ground state.", "The magnetic order is undecided, since the lowest states are too close to rank with confidence.", "The gap depends on the order: in r²SCAN+U and on the same k-points, another state, with opposed spins and no net moment, has a gap that is 0.24 eV wider."]}, "run_times": {"this_property": ["HSE06 single point (26 atoms, 12 k-points, spin-polarised): 30 s on 16 vCPUs (AMD EPYC).", "HSE06 DFPT permittivity and Born charges with their ground state (26 atoms, 12 k-points, spin-polarised): 8.1 min on 32 vCPUs (AMD EPYC).", "Together these used 4.5 vCPU-hours."]}}